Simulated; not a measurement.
{"formula": "PrMgGa", "space_group": "P-62m", "property": "plasma frequency and Fermi velocity", "method": {"name": "r²SCAN", "program": "Our DFT code and BoltzTraP2 26.3.1", "known_error": "In our tests on 28 metals, its plasma frequencies missed the measured ones by 13% in the median and were mostly too high, most of all in the magnets Fe and FeSn, at 1.7 and 2.6 times the measured."}, "notes": ["BoltzTraP2 interpolated the bands from 209 irreducible k-points. The sums over the Fermi surface are at 300 K, without spin–orbit coupling. The plasma frequency is Drude's, unscreened. All electrons are taken to have one mean free path λ, which isn't calculated. Correlations that make electrons heavier are left out.", "The remaining notes are on the crystal's structure and ground state.", "Pr is calculated as trivalent, with its 4f electrons held in the core, so their moment and levels are left out. Its PAW file is pslibrary's, regenerated with an added f projector that was set by agreement with VASP."], "caution": "Some of these results are doubtful; see the notes after them.", "values": {"plasma_frequency_eV": 1.07, "rms_fermi_velocity_1e5_m_per_s": 3.22, "resistivity_times_mean_free_path_1e-16_ohm_m2": 151, "lowest_plasma_frequency_eV": 0.82, "highest_plasma_frequency_eV": 1.44, "resistivity_times_mean_free_path_along_best_axis_1e-16_ohm_m2": 87.6, "resistivity_times_mean_free_path_along_worst_axis_1e-16_ohm_m2": 235}, "structure": {"cell": {"a": 7.504, "c": 4.558}, "sites": [["Pr", "3f", 0.4224, 0, 0], ["Mg", "3g", 0.7583, 0, 0.5], ["Ga", "1a", 0, 0, 0], ["Ga", "2d", "1/3", "2/3", 0.5]], "relaxed_in": "r²SCAN", "starting_structure": "a measured one from the Crystallography Open Database"}, "ground_state": {"method": "r²SCAN", "program": "our DFT code", "energy_above_hull_meV_per_atom": 0, "magnetic_order_without_4f_moments": "none"}, "notes_on_the_results": {"notes": ["The plasma frequency is 0.82 eV in the ab plane and 1.44 along c, with a root mean square of 1.07. On their own k-mesh, these sums have 0.10 states per eV and atom at the Fermi level.", "The resistivity times λ is 235 × 10⁻¹⁶ Ω m² in the ab plane and 87.6 along c, with a harmonic mean of 151.", "In this method it has few carriers, whose number rests on a slight overlap of the bands, so these figures are only rough.", "The remaining notes are on the crystal's structure and ground state.", "Learned potentials relaxed some other structures of this formula and put them higher, and DFT didn't calculate them, so one may still be lower."]}, "run_times": {"this_property": ["Our DFT code, r²SCAN single point with band energies (9 atoms, 243 k-points, bands at 42 k-points): 26 s on 4 vCPUs (AMD EPYC).", "Our DFT code, r²SCAN single point with band energies, 4 runs (9 atoms, 243 k-points): from 15 s (bands at 96 k-points) to 19 s (bands at 320 k-points) on 16 vCPUs (AMD EPYC), summing to 67 s.", "BoltzTraP2, band interpolation and Boltzmann transport, 3 runs (9 atoms, 6 bands): from 3 s (42 irreducible k-points) to 4 s (209 irreducible k-points) on 4 vCPUs (AMD EPYC), summing to 11 s.", "Together these used 20 vCPU-minutes."]}}